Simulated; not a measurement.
{"formula": "Ta2NbRu", "space_group": "P4/mmm", "property": "optical response and colour of a metal", "method": {"name": "r²SCAN", "program": "dft", "known_error": "In our tests on 21 metals, its reflectance near 633 nm missed the measured one by 4 percentage points in the median, but by 19 to 28 in copper, TiN and AuAl₂, and in an earlier test by 38 in VN."}, "notes": ["The spectrum is that of independent particles, without local fields or spin–orbit coupling. The free electrons' damping isn't calculated, but taken as 0.1 eV. The transitions between bands are smeared by 0.1 eV, and their lifetimes, which would smooth peaks and dips, are left out.", "A reflectance is a flat surface's at normal incidence, and the colour is that of its mirror reflection in daylight. They and ε are means over polarisations. The film is free-standing and has that mean ε, and the sunlight is AM1.5G. The sphere is far smaller than the wavelength, and a value for a range is a mean over photon energy.", "The lowest plasmon is taken as the first energy at which ε₁ rises through zero with an ε₂ under 2, or under 5 if that zero is sharp. The strongest peak of energy loss can lie far higher. Over 8 eV ε₁ often grazes zero, so the plasmon can be many eV wide, and another zero could have counted. Its energy hasn't been tested against measurement."], "values": {"unscreened_plasma_energy_of_free_electrons_eV": 5.81, "least_unscreened_plasma_energy_over_polarisations_eV": 5.76, "polarisation_of_plasmon_and_onset": "none, as they are those of the mean ε", "lowest_plasmon_eV": 15.44, "interband_onset_eV": null, "reflectance_percent": {"450 nm": 63, "550 nm": 65, "633 nm": 64, "650 nm": 63}, "permittivity_at_633_nm": {"ε1": 0.57, "ε2": 39}, "interband_ε2": {"0.5 eV": 68, "0.75 eV": 61, "1 eV": 41, "1.25 eV": 33, "1.5 eV": 33, "2 eV": 38, "3 eV": 17, "5 eV": 16}, "colour_CIELAB": {"L*": 84, "a*": -2, "b*": 1, "C*": 2}, "sunlight_absorbed_by_an_opaque_piece_percent": 35, "daylight_through_a_10_nm_film_percent": 11, "width_of_hyperbolic_range_eV": 0.0, "absorption_of_a_small_sphere_in_water_um2_per_um3": {"400 to 700 nm": 10, "700 to 1350 nm": 3.7}, "mean_interband_ε2_from_800_to_2500_nm": 46}, "structure": {"cell": {"a": 4.556, "c": 3.207}, "sites": [["Ta", "2e", 0, 0.5, 0.5], ["Nb", "1a", 0, 0, 0], ["Ru", "1c", 0.5, 0.5, 0]], "relaxed_in": "r²SCAN", "starting_structure": "a calculated one from the Open Quantum Materials Database"}, "ground_state": {"method": "r²SCAN", "program": "dft", "energy_above_hull_meV_per_atom": 0, "magnetic_order": "none"}, "notes_on_the_results": {"notes": ["The mean ε₁ first rises through zero at 1.31 eV, but with an ε₂ of 34 that is too damped to count as a plasmon. The lowest zero that is sharp, or has little loss, is the plasmon at 15.44 eV.", "Up to 8 eV, the mean ε₂ of the transitions between bands has a local peak of 39 at 1.8 eV. It is already over 1 at 0.3 eV, the lowest energy that is looked at, so no onset is given. A clear window, in which it stays under 1 just above the plasmon, is looked for only where the plasmon lies under 5 eV.", "At 633 nm, by axis, ε is −1.3 + 37i across c and 4.4 + 42i along c.", "The absorption of a small sphere of it in water has no strong, clear peak between 0.5 and 5 eV, but rises to 32 μm² per μm³ by 5 eV. The sphere's plasmon needs ε₁ near −3.5 and a small ε₂.", "From 3.50 eV to 4.43 eV, ε₁ is negative for one polarisation and positive for another, and that is the widest of several such stretches. But to count as hyperbolic it has to be larger in size than ε₂ in both, and no such range is 0.05 eV wide. Within that stretch it comes nearest at 4.20 eV, where ε is 1.9 + 16i across c and −2.7 + 11i along c."]}, "run_times": {"this_property": ["r²SCAN single point with independent-particle optics (4 atoms, 882 k-points, 41 empty bands, k·p interpolation between the k-points): 8.5 min on 4 vCPUs (Intel Xeon)."]}}